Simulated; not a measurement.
{"material": "amorphous SiO₂/largely crystalline HfO₂ with an oxide layer of 75% Sr and 25% Zr", "family": "dipole layers between amorphous silica and largely crystalline hafnia", "design": {"dopant": "Sr", "codopant": "Zr", "share": 25}, "added_cations_1e14_per_cm2": {"Sr": 5.44, "Zr": 1.81}, "method": "Learned potentials made this structure. NEP89 quenched the two films, and PET-MAD relaxed them, and then, with every mass set to 25 u, melted the middle of the stack at 5000 K, held it at 3200 K for 4.5 ps, cooled it to 1400 K in 9 ps and then to 100 K, and relaxed it. r²SCAN at 500 eV (PAW, Γ point, dipole correction) then relaxed it for up to 12 steps, towards 0.12 eV/Å. Atoms tagged 0 stayed where the potentials put them, and those tagged 2 moved as one body. The undoped stacks' and crystalline oxides' values were calculated beforehand in the DFT code, with the same PAW files. A threshold shift is the vacuum step of a blank, which is the same stack with a layer of HfO₂, less this stack's.", "check_against_measurements": "This method missed its check: for six elements, differences between mean shifts were 0.32 V off, where 0.25 was allowed and predicting no change gives 0.44. That supports a large change's direction, and not its size. The other quantities are unchecked. Measured with Sr alone, in other stacks: the most negative of five caps of unknown dose (Kirsch et al., Applied Physics Letters, 2008), whose shifts were 0.25 to 0.6 V in size (Sivasubramani et al., VLSI Symposium 2007). No measured shift was compared for Zr.", "limits": "There is no silicon channel, gate metal or fixed charge, and the layer was put at the interface by hand. The potentials have no explicit long-range electrostatics. PET-MAD's energies favour large dipoles more than r²SCAN's do, so it probably exaggerates differences between layers. The slab's free faces can set its gap. The melt's height is fixed by an assumed volume for each oxide, which the added thickness mostly repeats.", "note": "This is one small glass. Its step scatters from glass to glass by 0.6 to 1.2 V, depending on the layer, so only the mean of many is a prediction. A state's shares are as the DFT code divides it among the atoms, and another division would give other shares.", "zero_of_the_shifts": "The blank only adds HfO₂ to HfO₂, which should shift nothing, yet its vacuum step lies 0.26 ± 0.05 V from that of the stack with no layer, for an unknown cause. So the zero of these shifts is unsure by about that much, and those from the blank were mostly more negative than the measured ones.", "threshold_shift_of_all_cells_V": {"mean": -1.057, "standard_error": 0.075, "cells": 128, "mean_from_the_stack_with_no_layer": -0.793}, "r2SCAN": {"vacuum_step_hafnia_less_silica_eV": -1.131, "slab_gap_eV": 3.926, "highest_filled_state_shares": {"O": 0.94, "Si": 0.05, "Hf": 0.0, "Sr": 0.01, "Zr": 0.0}, "lowest_empty_state_shares": {"O": 0.41, "Si": 0.0, "Hf": 0.59, "Sr": 0.0, "Zr": 0.0}, "threshold_shift_V": -0.488, "largest_force_left_eV_per_angstrom": 0.072, "dopants": {"Sr": {"effective_coordination_number": 6.14, "oxygen_bond_angstrom": 2.569, "share_of_its_oxygens_on_Si": 0.61, "share_of_its_oxygens_on_Hf": 0.58}, "Zr": {"effective_coordination_number": 4.88, "oxygen_bond_angstrom": 2.06, "share_of_its_oxygens_on_Si": 0.45, "share_of_its_oxygens_on_Hf": 0.36}}, "Si_O_Si_bridges": 40, "oxygens_on_one_Si": 16, "O_O_bonds": 0}, "structure_from_the_learned_potentials": {"cell_angstrom": [10.5, 10.5, 29.0], "elements": "O O O O O O Si Si O Si Si O Si Si O O O Si O O O O O Si O Si O O O O O O Si O O Si Si Si O Si O O O O Si O O O Si O O Si Si Si O Si O O O Si O Si O O O Si O O O Si O O O Hf O Hf O O Hf O O O O O Hf Hf O O O O O O Hf O Hf O O O O Hf O O O O O O Hf Hf Hf Hf O O Hf O O O Hf Hf O O O Hf O O O Hf Hf Hf O Hf O O O Hf Hf O O Hf O O O O O Hf Sr O O O Zr O Zr Sr Sr Sr Sr O O O O O Sr O", "tags": "010010110101110000001111100001100101110110010101000011100010001111111111211221122212122212112112111122211112121122222122212122222121121112112111111111111111111111", "positions_angstrom": [[6.141, 8.973, 7.311], [10.479, 5.784, 11.536], [9.391, 1.949, 9.07], [10.166, 5.298, 6.264], [1.069, 7.87, 9.908], [6.963, 2.756, 8.423], [8.326, 3.225, 9.256], [3.559, 1.418, 14.099], [1.742, 6.793, 5.492], [4.451, 8.793, 10.485], [8.683, 5.002, 6.871], [8.876, 0.111, 11.122], [7.368, 4.738, 11.871], [6.211, 8.441, 14.805], [5.403, 3.307, 6.465], [3.148, 7.397, 7.669], [1.824, 9.548, 7.994], [3.17, 6.574, 6.265], [3.683, 3.306, 8.443], [4.172, 9.455, 9.06], [5.616, 9.593, 11.241], [6.412, 4.191, 13.166], [9.812, 7.466, 14.437], [3.079, 3.624, 9.889], [4.742, 7.226, 10.202], [0.199, 6.823, 6.015], [8.494, 9.266, 6.587], [4.538, 7.1, 5.536], [6.724, 8.22, 5.015], [2.634, 2.322, 10.745], [1.877, 4.106, 12.448], [7.877, 6.436, 6.649], [0.592, 8.653, 8.581], [1.767, 4.584, 9.832], [10.077, 9.801, 9.064], [9.027, 0.4, 9.565], [1.833, 7.917, 11.331], [5.932, 10.361, 12.654], [7.638, 0.006, 8.825], [0.806, 8.0, 14.106], [4.053, 2.878, 14.356], [3.407, 5.007, 6.516], [8.854, 4.558, 8.444], [2.485, 6.453, 11.622], [5.357, 8.448, 5.954], [8.266, 5.762, 12.649], [4.016, 9.436, 6.296], [4.469, 0.161, 13.395], [8.147, 7.855, 5.805], [7.968, 3.675, 6.185], [6.979, 1.038, 6.477], [7.304, 10.127, 7.298], [1.646, 2.475, 12.068], [5.19, 5.702, 9.941], [6.786, 1.172, 12.582], [4.506, 4.257, 7.432], [0.11, 7.644, 7.417], [5.345, 5.358, 8.345], [9.452, 0.177, 14.019], [3.329, 9.028, 7.744], [9.567, 7.525, 5.037], [6.842, 2.643, 6.813], [8.014, 3.526, 10.866], [3.165, 0.65, 15.49], [3.09, 8.927, 11.376], [7.264, 3.873, 14.598], [4.232, 4.554, 10.621], [2.195, 1.464, 13.188], [6.556, 5.599, 10.756], [1.405, 5.249, 11.276], [5.494, 9.577, 15.719], [0.072, 2.333, 11.983], [10.378, 3.556, 23.983], [3.443, 9.194, 18.556], [3.2, 8.251, 16.724], [10.376, 10.246, 22.458], [5.127, 9.128, 22.17], [6.938, 5.464, 20.332], [5.134, 6.123, 19.671], [5.126, 6.406, 21.971], [5.127, 3.876, 22.161], [6.875, 3.557, 23.98], [5.87, 2.759, 18.7], [8.626, 9.132, 22.165], [5.031, 1.347, 19.75], [6.877, 4.995, 22.451], [10.379, 6.362, 23.923], [10.374, 1.113, 23.934], [10.276, 5.045, 20.273], [1.626, 9.126, 22.166], [0.945, 2.653, 16.893], [3.38, 5.393, 20.326], [1.626, 7.654, 23.554], [3.341, 10.314, 20.364], [1.672, 1.182, 19.846], [8.628, 3.881, 22.169], [0.128, 7.976, 16.909], [2.008, 7.716, 18.844], [1.525, 9.32, 14.675], [9.002, 6.751, 16.395], [5.134, 1.155, 21.974], [8.627, 6.409, 21.968], [3.374, 8.802, 23.985], [4.869, 7.639, 14.278], [4.98, 8.001, 19.144], [4.735, 0.186, 18.176], [6.997, 3.954, 17.55], [1.627, 2.407, 23.559], [8.732, 6.33, 19.809], [5.126, 7.656, 23.557], [1.879, 6.833, 14.488], [1.544, 5.065, 18.302], [10.379, 4.993, 22.451], [3.377, 6.36, 23.927], [1.631, 6.404, 21.969], [10.375, 8.804, 23.982], [3.377, 10.241, 22.456], [3.556, 9.136, 15.04], [6.876, 6.363, 23.926], [6.877, 8.805, 23.983], [8.628, 1.161, 21.974], [10.438, 8.935, 18.667], [1.629, 3.874, 22.165], [8.502, 7.747, 18.366], [3.378, 3.554, 23.982], [3.378, 4.992, 22.452], [8.626, 7.659, 23.553], [5.128, 2.409, 23.556], [3.379, 1.112, 23.926], [8.827, 1.208, 19.63], [1.623, 1.154, 21.976], [8.69, 5.249, 18.028], [7.367, 7.812, 15.718], [6.877, 10.247, 22.458], [10.43, 3.796, 18.012], [1.583, 10.304, 18.309], [9.123, 10.434, 18.107], [8.627, 2.408, 23.56], [10.369, 10.408, 20.348], [0.121, 2.423, 19.622], [6.881, 1.114, 23.934], [3.242, 5.189, 16.072], [6.954, 0.396, 20.108], [1.504, 6.189, 19.941], [6.816, 9.427, 17.781], [8.547, 2.694, 18.22], [6.797, 9.165, 13.44], [0.071, 5.38, 16.235], [1.909, 6.385, 16.633], [0.76, 8.326, 12.467], [8.854, 1.394, 12.764], [3.585, 2.97, 16.911], [10.19, 4.85, 13.812], [0.385, 0.559, 15.895], [8.788, 8.048, 12.17], [10.348, 7.569, 20.139], [7.887, 5.111, 15.5], [8.541, 3.029, 14.064], [5.622, 5.347, 17.952], [3.224, 2.308, 19.447], [3.94, 5.239, 13.747], [6.386, 3.183, 15.793]]}, "structure_after_r2SCAN": {"cell_angstrom": [10.5, 10.5, 29.0], "elements": "O O O O O O Si Si O Si Si O Si Si O O O Si O O O O O Si O Si O O O O O O Si O O Si Si Si O Si O O O O Si O O O Si O O Si Si Si O Si O O O Si O Si O O O Si O O O Si O O O Hf O Hf O O Hf O O O O O Hf Hf O O O O O O Hf O Hf O O O O Hf O O O O O O Hf Hf Hf Hf O O Hf O O O Hf Hf O O O Hf O O O Hf Hf Hf O Hf O O O Hf Hf O O Hf O O O O O Hf Sr O O O Zr O Zr Sr Sr Sr Sr O O O O O Sr O", "tags": "010010110101110000001111100001100101110110010101000011100010001111111111211221122212122212112112111122211112121122222122212122222121121112112111111111111111111111", "positions_angstrom": [[6.141, 8.973, 7.311], [10.486, 5.766, 11.517], [9.391, 1.949, 9.07], [10.166, 5.298, 6.264], [1.079, 7.862, 9.899], [6.963, 2.756, 8.423], [8.329, 3.218, 9.249], [3.615, 1.373, 14.051], [1.742, 6.793, 5.492], [4.474, 8.778, 10.473], [8.683, 5.002, 6.871], [8.886, 0.08, 11.117], [7.382, 4.68, 11.876], [6.294, 8.376, 14.752], [5.403, 3.307, 6.465], [3.148, 7.397, 7.669], [1.824, 9.548, 7.994], [3.17, 6.574, 6.265], [3.683, 3.306, 8.443], [4.172, 9.455, 9.06], [5.653, 9.578, 11.204], [6.439, 4.119, 13.164], [9.868, 7.394, 14.416], [3.09, 3.604, 9.89], [4.784, 7.216, 10.187], [0.199, 6.823, 6.015], [8.494, 9.266, 6.587], [4.538, 7.1, 5.536], [6.724, 8.22, 5.015], [2.658, 2.289, 10.73], [1.879, 4.062, 12.422], [7.877, 6.436, 6.649], [0.592, 8.653, 8.581], [1.768, 4.549, 9.824], [10.077, 9.801, 9.064], [9.028, 0.398, 9.567], [1.859, 7.882, 11.313], [5.994, 10.313, 12.624], [7.638, 0.006, 8.825], [0.867, 7.912, 14.085], [4.102, 2.838, 14.284], [3.407, 5.007, 6.516], [8.854, 4.558, 8.444], [2.498, 6.413, 11.587], [5.357, 8.448, 5.954], [8.298, 5.674, 12.673], [4.016, 9.436, 6.296], [4.528, 0.116, 13.356], [8.147, 7.855, 5.805], [7.968, 3.675, 6.185], [6.979, 1.038, 6.477], [7.304, 10.127, 7.298], [1.673, 2.424, 12.051], [5.209, 5.684, 9.948], [6.839, 1.133, 12.592], [4.506, 4.257, 7.432], [0.11, 7.644, 7.417], [5.345, 5.358, 8.345], [9.501, 0.09, 14.041], [3.329, 9.028, 7.744], [9.567, 7.525, 5.037], [6.842, 2.643, 6.813], [8.021, 3.498, 10.852], [3.246, 0.61, 15.453], [3.12, 8.886, 11.374], [7.301, 3.792, 14.583], [4.24, 4.54, 10.622], [2.235, 1.41, 13.164], [6.566, 5.568, 10.781], [1.408, 5.215, 11.263], [5.608, 9.534, 15.66], [0.099, 2.267, 11.979], [10.524, 3.493, 23.933], [3.584, 9.093, 18.521], [3.318, 8.193, 16.671], [10.523, 10.183, 22.408], [5.273, 9.065, 22.121], [7.08, 5.376, 20.287], [5.276, 6.048, 19.638], [5.272, 6.343, 21.922], [5.274, 3.814, 22.112], [7.021, 3.494, 23.931], [5.999, 2.679, 18.656], [8.773, 9.068, 22.115], [5.173, 1.257, 19.686], [7.023, 4.932, 22.402], [10.525, 6.299, 23.873], [10.521, 1.05, 23.885], [10.407, 4.962, 20.24], [1.772, 9.064, 22.116], [1.008, 2.633, 16.678], [3.524, 5.312, 20.273], [1.772, 7.591, 23.505], [3.479, 10.22, 20.315], [1.817, 1.09, 19.802], [8.774, 3.818, 22.119], [0.247, 7.903, 16.864], [2.155, 7.601, 18.784], [1.626, 9.213, 14.648], [9.089, 6.702, 16.375], [5.281, 1.092, 21.924], [8.773, 6.346, 21.919], [3.52, 8.739, 23.935], [4.936, 7.598, 14.232], [5.131, 7.92, 19.104], [4.87, 0.085, 18.124], [7.112, 3.893, 17.503], [1.773, 2.344, 23.51], [8.872, 6.246, 19.766], [5.272, 7.592, 23.508], [1.898, 6.704, 14.441], [1.658, 4.966, 18.234], [10.525, 4.93, 22.402], [3.524, 6.297, 23.877], [1.777, 6.341, 21.919], [10.521, 8.741, 23.932], [3.523, 10.178, 22.407], [3.656, 9.11, 15.004], [7.022, 6.3, 23.876], [7.023, 8.742, 23.934], [8.774, 1.098, 21.924], [10.583, 8.854, 18.629], [1.775, 3.811, 22.115], [8.621, 7.682, 18.328], [3.524, 3.491, 23.932], [3.524, 4.929, 22.402], [8.772, 7.596, 23.504], [5.274, 2.346, 23.506], [3.526, 1.049, 23.876], [8.978, 1.14, 19.547], [1.769, 1.091, 21.927], [8.803, 5.18, 17.989], [7.437, 7.724, 15.668], [7.023, 10.184, 22.409], [10.539, 3.726, 17.875], [1.723, 10.213, 18.262], [9.277, 10.365, 18.046], [8.773, 2.345, 23.51], [10.506, 10.334, 20.297], [0.292, 2.328, 19.469], [7.027, 1.051, 23.884], [3.361, 5.16, 16.034], [7.106, 0.323, 20.042], [1.644, 6.073, 19.885], [6.958, 9.381, 17.712], [8.666, 2.622, 18.147], [6.864, 9.099, 13.378], [0.15, 5.323, 16.209], [2.01, 6.329, 16.599], [0.797, 8.276, 12.46], [8.906, 1.309, 12.79], [3.702, 2.926, 16.842], [10.25, 4.767, 13.821], [0.491, 0.457, 15.874], [8.855, 7.906, 12.11], [10.5, 7.474, 20.076], [7.944, 5.007, 15.513], [8.585, 2.963, 14.046], [5.734, 5.272, 17.919], [3.359, 2.209, 19.379], [3.985, 5.206, 13.698], [6.432, 3.088, 15.776]]}, "run_times": ["melt and quench of 2 cells with the learned potential PET-MAD, 64 runs (162 atoms): 3,407 to 6,170 s each on 4 vCPUs (AMD EPYC).", "r²SCAN relaxation, 128 runs (162 atoms): 111 to 1,262 s each on 16 vCPUs (AMD EPYC, Intel Xeon).", "HSE06 single point, 4 runs (162 atoms): 439 to 702 s each on 16 vCPUs (AMD EPYC)."]}